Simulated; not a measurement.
{"formula": "(HCl)(Cl2)", "space_group": "P-1", "property": "spin–orbit splittings at the band edges", "method": {"name": "r²SCAN with spin–orbit coupling", "program": "dft", "known_error": "In our tests on 11 semiconductors with no atom heavier than tellurium, r²SCAN's split-off energies were typically 5% under the measured ones (in Carrier and Wei, arXiv:cond-mat/0403409), while its gaps are usually too narrow, and its spin splittings have had only one test against measurement (Sakano et al., arXiv:1205.3005)."}, "notes": ["The bands, and so the gap, were made self-consistent with spin–orbit coupling, with no atom moved.", "The crystal has an inversion, which with time reversal keeps every level twofold, so no band's spins are split.", "Coordinates of k are in the reciprocal axes of the conventional cell.", "The remaining notes are on the crystal's structure and ground state.", "In a crystal of molecules, the gap in r²SCAN+rVV10 was typically 35 to 45% narrower than by G₀W₀ in our tests."], "caution": "The crystal's structure or ground state is in some doubt; see the notes after the results.", "values": {"r²SCAN_gap_without_the_coupling_eV": 2.82, "r²SCAN_gap_with_the_coupling_eV": 2.81, "valence_top_at": "near k = (0.5, 0.04, −0.04)", "conduction_bottom_at": "zone-boundary point k = (0, 0.5, 0.5)", "valence_spin_splitting_meV": 0, "valence_spin_splitting_coefficient_α_eV_Å": 0, "conduction_spin_splitting_meV": 0, "conduction_spin_splitting_coefficient_α_eV_Å": 0}, "structure": {"cell": {"a": 4.616, "b": 6.258, "c": 6.675, "alpha": 70.78, "beta": 103.42, "gamma": 94.48}, "sites": [["H", "2i", 0.233, 0.3839, 0.2428], ["Cl", "2i", -0.0031, 0.7505, 0.7512], ["Cl", "2i", 0.3768, 0.8769, 0.253], ["Cl", "2i", 0.377, 0.3737, 0.753]], "relaxed_in": "r²SCAN+rVV10", "starting_structure": "a guess, made by putting other elements into another crystal's structure, and relaxing or resizing it with learned potentials"}, "ground_state": {"method": "r²SCAN+rVV10", "program": "dft", "energy_above_hull_meV_per_atom": 7, "magnetic_order": "none"}, "notes_on_the_results": {"notes": ["Without the coupling, neither edge is a threefold level that lies clear of the other bands, so no split-off energy is given.", "The remaining notes are on the crystal's structure and ground state.", "The crystal's relaxation moved far from the starting structure."]}, "run_times": {"this_property": ["r²SCAN single point, 2 runs (8 atoms): 12 s (60 k-points) and 17 s (210 k-points) on 4 vCPUs (Intel Xeon).", "r²SCAN single point with band energies (8 atoms, 60 k-points, bands at 216 k-points): 7 s on 16 vCPUs (Intel Xeon).", "r²SCAN single point with band energies (8 atoms, 60 k-points, bands at 45 k-points): 11 s on 4 vCPUs (Intel Xeon).", "r²SCAN+SOC single point with band energies (8 atoms, 60 k-points, with a search for the band edges over many further k-points): 18 s on 16 vCPUs (Intel Xeon).", "Together these used 9.3 vCPU-minutes."]}}